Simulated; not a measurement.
{"formula": "Sc6Mn2Ag", "space_group": "Immm", "property": "magnetocrystalline anisotropy and orbital moments", "method": {"name": "r²SCAN with spin–orbit coupling, in the projected form, by second variation, summed by tetrahedra", "program": "dft", "known_error": "On 20 ferromagnetic metals in our tests, given their measured structures and orders, it had the measured easy direction for 16 and the anisotropy constant within a factor of two for 10, but another order can reverse its sign. r²SCAN has no unique form for spins that can tilt. On 60 random magnets with small cells, in the DFT code but with smearing, older PAW data and coarser k-meshes, the spin–orbit part in its multicollinear form, which we trust less, differed from the projected form's by a median of 21%, and had the other sign for 6. In the projected form, second variation came within 10% of self-consistent runs for 56 of the 58 of those that had both."}, "notes": ["These values belong to the calculated collinear order, which may well not be the real one, and another order would have others.", "The anisotropy is for 0 K, and includes the dipolar energy. We haven't tested the orbital moments against measurements.", "An element's sites are numbered as they come in the structure.", "The remaining notes are on the crystal's structure and ground state.", "r²SCAN can give a metal moments that are too large, or that the real one lacks, and can choose the wrong order."], "caution": "The crystal's structure or ground state is in some doubt; see the notes after the results.", "structure": {"cell": {"a": 8.914, "b": 9.284, "c": 9.277}, "sites": [["Sc", "8l", 0, 0.2088, 0.1747], ["Sc", "8m", 0.2995, 0, 0.2518], ["Sc", "8n", 0.3211, 0.2726, 0], ["Mn", "4e", 0.1457, 0, 0], ["Mn", "4i", 0, 0, 0.3688], ["Ag", "2b", 0, 0.5, 0.5], ["Ag", "2d", 0.5, 0, 0.5]], "relaxed_in": "r²SCAN", "starting_structure": "a calculated one from the Alexandria database"}, "values": {"anisotropy_constant_MJ_per_m3": 0.034, "anisotropy_energy_meV_per_magnetic_atom": 0.021, "easy_axis": "c", "hard_axis": "a", "direction_is_clear_of_the_k_point_error": true, "spin_magnetisation_T": 0.2, "orbital_moments_μB": {"spins along c": {"Sc1": -0.002, "Sc2": 0.001, "Sc3": -0.003, "Mn1": 0.013, "Mn2": 0.015, "Ag1": -0.002, "Ag2": 0.002}, "spins along b": {"Sc1": -0.002, "Sc2": -0.004, "Sc3": -0.003, "Mn1": 0.011, "Mn2": 0.01, "Ag1": -0.003, "Ag2": -0.001}}}, "ground_state": {"method": "r²SCAN", "program": "dft", "energy_above_hull_meV_per_atom": 74, "magnetic_order": "ferromagnetic", "kind_of_order_is_decided_in_this_method": false}, "notes_on_the_results": {"notes": ["Spin–orbit coupling is added to the collinear state by second variation. In r²SCAN the spin moments within atomic spheres are Sc1 −0.32, Sc2 −0.20, Sc3 −0.38, Mn1 3.27, Mn2 3.15, Ag1 −0.04, Ag2 −0.04 μB. The magnetic atoms are taken to be those of Mn1 and Mn2.", "The easiest direction is c. Spins along b cost 0.0205 meV per magnetic atom more, and along a, the hardest, 0.0622. The barrier between the first two is K = 0.0343 MJ/m³, to within about 0.0067 from the k-points and how they are summed.", "In meV per magnetic atom, the energy along b less that along c is made of −0.045 from spin–orbit coupling in second variation with smearing, −0.006 from removing the smearing and +0.072 from the dipolar fields between the atoms (without a sample's shape). Half the change in each element's spin–orbit energy is Sc +0.004, Mn +0.022, Ag −0.069. That splits what two elements cause together equally between them, and would add up to the first part if second order were exact.", "Orbital moments are means over a site's atoms, projected on orthogonalised (Löwdin) atomic orbitals, in second variation, and positive where parallel to the atom's spin.", "The anisotropy field 2|K|/M would be 0.44 T and the hardness 1.06, but no field, magnetic hardness or energy product is given as a value where μ₀M is under 0.2 T.", "The dipolar part is summed over the spin density of the run without spin–orbit coupling. It leaves out each atom's field on itself, taking an atom to be all the points that lie nearest to it. With touching spheres as the atoms, it would be +0.080 meV per magnetic atom, in place of +0.072.", "In its projected form, r²SCAN sees the spin density only along the direction that is being tested, so a tilt of the spins away from that direction has no exchange field.", "The finest k-mesh has 864 points. The directions' energies are summed on it by tetrahedra, which have no smearing but converge more slowly with the k-mesh. The density, the spin and orbital moments and the elements' shares have a Gaussian smearing of 0.1 eV. The PAW data and the cutoff, of 528 eV, are the defaults of the DFT code.", "The remaining notes are on the crystal's structure and ground state.", "The magnetic order is undecided, since the lowest states are too close to rank with confidence."]}, "run_times": {"this_property": ["r²SCAN single point (18 atoms, 108 k-points, spin-polarised): 72 s on 8 vCPUs (Intel Xeon).", "NumPy and SciPy, dipolar sum over the spin density: 19 s on 8 vCPUs (Intel Xeon).", "r²SCAN single point with force-theorem magnetic anisotropy, continued from the converged state (18 atoms, 108 k-points, 864-point k-mesh for the non-self-consistent bands, spin-polarised): 10 min on 8 vCPUs (Intel Xeon).", "Together these used 95 vCPU-minutes."]}}